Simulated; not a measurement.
{"formula": "Sc2ZrPtO", "space_group": "P4/mmm", "property": "plasma frequency and Fermi velocity", "method": {"name": "r²SCAN", "program": "The DFT code and BoltzTraP2 26.3.1", "known_error": "In our tests on 28 metals, its plasma frequencies missed the measured ones by 13% in the median and were mostly too high, most of all in the magnets Fe and FeSn, at 1.7 and 2.6 times the measured."}, "notes": ["BoltzTraP2 interpolated the bands from 576 irreducible k-points. The sums over the Fermi surface are at 300 K, without spin–orbit coupling. The plasma frequency is Drude's, unscreened. All electrons are taken to have one mean free path λ, which isn't calculated. Correlations that make electrons heavier are left out."], "structure": {"cell": {"a": 4.29, "c": 4.428}, "sites": [["Sc", "2e", 0, 0.5, 0.5], ["Zr", "1a", 0, 0, 0], ["Pt", "1c", 0.5, 0.5, 0], ["O", "1b", 0, 0, 0.5]], "relaxed_in": "r²SCAN", "starting_structure": "a calculated one from the Alexandria database"}, "values": {"plasma_frequency_eV": 4.01, "rms_fermi_velocity_1e5_m_per_s": 3.59, "resistivity_times_mean_free_path_1e-16_ohm_m2": 12.4, "lowest_plasma_frequency_eV": 3.61, "highest_plasma_frequency_eV": 4.2, "resistivity_times_mean_free_path_along_best_axis_1e-16_ohm_m2": 11.1, "resistivity_times_mean_free_path_along_worst_axis_1e-16_ohm_m2": 16.1}, "ground_state": {"method": "r²SCAN", "program": "dft", "energy_above_hull_meV_per_atom": 118, "magnetic_order": "none"}, "notes_on_the_results": {"notes": ["The plasma frequency is 4.20 eV in the ab plane and 3.61 along c, with a root mean square of 4.01. On their own k-mesh, these sums have 0.78 states per eV and atom at the Fermi level.", "The resistivity times λ is 11.1 × 10⁻¹⁶ Ω m² in the ab plane and 16.1 along c, with a harmonic mean of 12.4."]}, "run_times": {"this_property": ["r²SCAN single point with band energies, 4 runs (5 atoms, 588 k-points): from 12 s (bands at 100 k-points) to 20 s (bands at 320 k-points) on 4 vCPUs (Intel Xeon), summing to 61 s.", "r²SCAN single point with band energies (5 atoms, 588 k-points, bands at 576 k-points): 8 s on 16 vCPUs (Intel Xeon).", "BoltzTraP2, band interpolation and Boltzmann transport, 3 runs (5 atoms, 4 bands): from 6 s (100 irreducible k-points) to 9 s (576 irreducible k-points) on 4 vCPUs (AMD EPYC), summing to 22 s.", "Together these used 7.7 vCPU-minutes."]}}